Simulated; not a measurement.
{"fragment": "NH3", "formula": "H3N", "covered_by": "F*, 12 in the cell, or 11.8 a nm²", "face": "Ru(0001)", "about": "Part of a network of reactions for the thermal atomic layer deposition of Ru on itself. The slab was cut from the crystal at rev-vdW-DF2's lattice (a = 2.711, c = 4.276 Å), and is 6.4 Å thick, with its lowest 50% of atoms held. In rev-vdW-DF2's tests of this slab with Cl, CO and an adatom, a finer k-mesh than the energies' moved an energy of adsorption by up to 0.01 eV (0.5%), a wider cell (where the site was the same) by 0.01 eV (0.6%), and more held layers by 0.07 eV (3.3%), where the percentages are of those energies' mean size.", "method": "Plane-wave PAW DFT in our DFT code. rev-vdW-DF2 made the structures and vibrations, from starts that learned potentials proposed, and r²SCAN+rVV10, optB88-vdW and RPBE are single points on those structures. optB88-vdW is close kin to rev-vdW-DF2, so their agreement shows little. RPBE has no dispersion, so it binds large fragments too weakly, to the slab and to each other. A star marks what is adsorbed. Energies are electronic, with no zero-point energy unless they say so. PET-MAD ran with D3 dispersion. The slab is Ru64, with its lowest 32 atoms held, in a cell of 1.02 nm² by 22.5 Å, with a dipole correction. Its k-mesh is 2×2 shifted for structures and 3×3 shifted for energies, which are extrapolated from a Gaussian smearing of 0.2 eV. Each energy had a search for lower electronic states. rev-vdW-DF2's also tested for a magnet, and the other methods have spin only where it found one. In a bond or a structure the slab's atoms are marked (s) and the layer's (l), and z is from the slab's highest atom under the layer alone. Atoms count as bonded within 1.22 times the sum of their covalent radii plus 0.1 Å, and hollows of different stacking aren't told apart. Wavenumbers are with the slab held still, so by the reduced mass the stretch of a bond to one of its atoms is too low, by up to about half where that atom is much the lighter. The layer is held still too, so the stretch of a heavy atom's bond to one of its light atoms can be several times too low. The layer's copies are spectators, and whatever the equation names is added to them. Every structure has that same count, which stay whole on the slab but are arranged anew, and its energy is taken against the layer alone, as its own search arranged it, which needn't be the lowest way. What is added can squeeze the spectators into the rest of a small cell, which can cost more than on a wide face at this coverage. Only a metal atom that is added, bare or in a complex, may bond to spectators, and not if one of its ligands is their like. Any other bond to one counts as another species, and so as another step. Whether such a layer would form, or last at a process's temperature, isn't tested here.", "the_layer_alone_in_rev-vdW-DF2": {"copies_by_their_bonds": {"F to 3 Ru": 8, "F to 1 Ru": 4}}, "known_errors": ["Against 9 binding energies of H, O and small molecules on Ru, Rh and Ir, derived from measurements, the mean absolute error was 0.33 eV (29% of the mean size) in rev-vdW-DF2, 0.49 (43%) in r²SCAN+rVV10, 0.33 (29%) in optB88-vdW and 0.29 (25%) in RPBE. In rev-vdW-DF2, all of them were too strong. RPBE's error is mostly that of NH₃ and two alkanes, which it binds too weakly or not at all. In rev-vdW-DF2, 7 differences between them of over 0.2 eV (0.61 on average) were 25% off, and 100% had the right sign. So rev-vdW-DF2 missed our pass mark (0.2 eV and 25%, with differences under 50% off and 85% right in sign). Trends between faces are barely tested. No measured case had a halogen, a precursor or a large ligand, or was on Mo or a compound.", "That check is of clean faces. Among spectators only two values were checked, water's binding among O on Ru and CO's barrier to burning among O on Rh (with 0.44 of a layer, against the measured 0.5), and the mean absolute error was 0.18 eV (20% of the mean size) in rev-vdW-DF2, 0.33 (37%) in r²SCAN+rVV10, 0.18 (21%) in optB88-vdW and 0.27 (30%) in RPBE. These are too few for a pass.", "A lower arrangement may exist. A fragment that is no step's reactant has seldom had such a start.", "Of 161 random states and tops on covered faces, a search twice as long from another seed found one lower by over 0.1 eV for 29 (18%), by 1.12 eV at most, and only a higher one for 25. It found one for 1 of the 2 that had none.", "In 14 random cases with no spin in the narrower cells, VASP's r²SCAN+rVV10 gave the saddles' heights over their two ends within 0.008 eV of this program's on average (1.0% of their mean size), and 0.04 eV at worst."], "search": "The learned potential PET-MAD relaxed 72 starts, and then 32 changes to the lowest. Another learned potential relaxed the lowest again. DFT relaxed 2 of the proposed structures.", "reaction": "NH3(g) → NH3*", "its_energy_eV": {"covered": {"rev-vdW-DF2": -2.17, "r²SCAN+rVV10": -2.21, "optB88-vdW": -2.17, "RPBE": -1.43, "range": "0.78 eV, 39% of their mean size (0.04 eV without RPBE)", "signs": "agree"}, "clean": {"rev-vdW-DF2": -1.19, "r²SCAN+rVV10": -1.3, "optB88-vdW": -1.17, "RPBE": -0.64}}, "rise_from_the_clean_face_eV": {"rev-vdW-DF2": -0.98, "r²SCAN+rVV10": -0.91, "optB88-vdW": -1.0, "RPBE": -0.79, "range": "0.21 eV, 23% of their mean size (0.09 eV without RPBE)", "signs": "agree"}, "in_rev-vdW-DF2": {"bonded": "N to 1 Ru", "bonded_on_the_clean_face": "N to 1 Ru", "bonds_to_the_slab_Å": {"N1–Ru(s)": [2.13]}, "own_bonds_Å": {"N1–H2": 1.03, "N1–H3": 1.03, "N1–H4": 1.03}, "bader_charge_e": 0.31, "bader_charges_e": {"N1": -1.03, "H2": 0.43, "H3": 0.46, "H4": 0.46}, "work_function_eV": {"the_layer_alone": 7.5, "with_it": 7.09}, "wavenumbers_cm-1": "169 229 236 421 786 812 1265 1544 1567 3221 3302 3395", "to_the_nearest_spectators_Å": ["H4–F(l) 1.88", "H3–F(l) 1.92", "H2–F(l) 2.12"], "structure_Å": "N1 0.00 0.00 2.10; H2 0.59 0.75 2.49; H3 0.35 -0.91 2.43; H4 -0.98 0.12 2.42; Ru(s) 0.03 0.03 -0.03; F(l) -2.78 0.11 1.89; F(l) 1.51 -2.35 1.89; F(l) 2.40 1.43 1.65"}, "run_times": ["a search for a fragment's layers with the learned potential PET-MAD (88 atoms): 1,569 s on 16 vCPUs (AMD EPYC).", "anneals by molecular dynamics, and relaxations with a learned potential, and not DFT (76 atoms): 120 s on one shared H100.", "relaxations with a learned potential, and not DFT, 2 runs (76 to 80 atoms): 2 s each on one shared H100.", "rev-vdW-DF2 relaxation of a slab in our DFT code, 6 runs (76 to 80 atoms): 44 to 233 s each on 16 vCPUs (AMD EPYC, Intel Xeon).", "rev-vdW-DF2 single point on a slab in our DFT code, with a search for lower electronic states, 3 runs (76 to 80 atoms): 32 to 321 s each on 16 vCPUs (AMD EPYC, Intel Xeon).", "a search for a fragment's poses with the learned potential PET-MAD (68 atoms): 71 s on 16 vCPUs (AMD EPYC).", "a search for a fragment's poses among spectators with the learned potential PET-MAD (80 atoms): 202 s on 16 vCPUs (AMD EPYC).", "r²SCAN+rVV10 single point on a slab in our DFT code, with a search for lower electronic states, 2 runs (76 to 80 atoms): 122 to 157 s each on 16 vCPUs (AMD EPYC).", "optB88-vdW single point on a slab in our DFT code, with a search for lower electronic states, 2 runs (76 to 80 atoms): 39 to 112 s each on 16 vCPUs (AMD EPYC, Intel Xeon).", "RPBE single point on a slab in our DFT code, with a search for lower electronic states, 2 runs (76 to 80 atoms): 35 to 51 s each on 16 vCPUs (AMD EPYC, Intel Xeon).", "rev-vdW-DF2 force constants of an adsorbate by finite differences in our DFT code (80 atoms): 728 s on 16 vCPUs (AMD EPYC)."]}